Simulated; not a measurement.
{"formula": "Hf6ZnAs2", "space_group": "P-62m", "property": "relaxed structure and formation energy", "method": {"name": "r²SCAN", "program": "dft", "known_error": "On compounds other than oxides and halides in our tests, it missed measured formation enthalpies by 0.06 eV per atom and volumes by 1.6% on average. Its competing phases and elements may have used any of our builds. Put on one zero, their energies agreed within 0.13 meV per atom in nine of ten, but about one magnetic run in fifty ended in another state."}, "notes": ["A learned potential took the relaxation's first steps, and DFT finished it. No distortion of lower symmetry was looked for, except any that an order of spins or orbitals brings, so the crystal may be unstable against one.", "The values with spin–orbit coupling rest on a further run, with no atom moved. All the others leave it out.", "The hull is built from a list of measured and predicted phases of these elements, in the same method. Most of those were relaxed by a learned potential and then loosely by DFT, which in a few left the potential's cell as it was.", "In our tests the cohesive energies of 22 transition metals missed by 0.4 eV per atom on average, and a compound carries its elements' errors in proportion.", "The states at the Fermi level are averaged over about 0.1 eV.", "A label such as Hf1 counts that element's sites, in the structure's order.", "The formation energy is relative to hcp Hf, hcp Zn and black As (not its usual form).", "Our list of phases has no other structure of this formula, so none was compared."], "structure": {"cell": {"a": 7.326, "c": 3.718}, "sites": [["Hf", "3f", 0.4103, 0, 0], ["Hf", "3g", 0.749, 0, 0.5], ["Zn", "1a", 0, 0, 0], ["As", "2d", "1/3", "2/3", 0.5]], "relaxed_in": "r²SCAN", "before_relaxation": {"source": "a calculated one from the Alexandria database", "space_group": "P-62m", "cell": {"a": 7.363, "c": 3.733}, "sites": [["Hf", "3f", 0.4103, 0, 0], ["Hf", "3g", 0.748, 0, 0.5], ["Zn", "1a", 0, 0, 0], ["As", "2d", "1/3", "2/3", 0.5]]}}, "values": {"formation_energy_eV_per_atom": -0.66, "energy_above_hull_meV_per_atom": 19, "cohesive_energy_eV_per_atom": 5.7, "band_gap_eV": 0.0, "states_at_fermi_level_per_eV_per_atom": 0.36, "unenhanced_sommerfeld_coefficient_mJ_per_K2_per_mol_of_atoms": 0.85, "density_g_per_cm3": 12.36, "volume_Å3_per_atom": 19.2, "magnetic_order": "none", "formation_energy_with_spin_orbit_eV_per_atom": -0.66, "band_gap_with_spin_orbit_eV": 0.0, "states_at_fermi_level_with_spin_orbit_per_eV_per_atom": 0.36, "dimensions_of_bonding": 3, "is_polar": false, "nearest_neighbours_Å": {"Hf–Zn": 2.61, "Hf–As": 2.79}, "neighbours": {"Hf1": "4 As at 2.89 Å, 1 Zn at 3.01 Å and 8 Hf (2 at 3.10, 4 at 3.22 and 2 at 3.72 Å)", "Hf2": "2 Zn at 2.61 Å, 2 As at 2.79 Å and 10 Hf (8 at 3.10 to 3.22 and 2 at 3.72 Å)", "Zn": "9 Hf (6 at 2.61 and 3 at 3.01 Å)", "As": "9 Hf (3 at 2.79 and 6 at 2.89 Å)"}, "shortest_distances_of_other_pairs_Å": {"Zn–Zn": 3.72}, "lowest_mixture_of_other_formulas": [{"formula": "Hf3As", "space_group": "C2/c", "share_of_atoms": 0.667, "formation_energy_eV_per_atom": -0.719, "structure_is_from": "the Materials Project"}, {"formula": "Hf2As", "space_group": "Pnnm", "share_of_atoms": 0.167, "formation_energy_eV_per_atom": -0.904, "structure_is_from": "the Materials Project"}, {"formula": "HfZn2", "space_group": "Fd-3m", "share_of_atoms": 0.167, "formation_energy_eV_per_atom": -0.288, "structure_is_from": "the Materials Project"}], "energy_above_that_mixture_meV_per_atom": 19}, "notes_on_the_results": {"notes": ["Through its 4 As, Hf1 shares edges with 8 Hf, and corners with 16 Hf (Hf–As–Hf 69 to 140°). Through its 2 As, Hf2 shares edges with 2 Hf, and corners with 12 Hf (Hf–As–Hf 69 to 140°). That count leaves out Zn.", "No lower state came from starting with parallel spins."]}, "run_times": {"relaxation_and_ground_state": ["The learned potential PET-MAD, first guess at the structure, which DFT may not use (9 atoms): 10 s on 4 vCPUs (AMD EPYC).", "r²SCAN single point, 5 runs (9 atoms): from 17 s (250 k-points, light settings) to 33 s (637 k-points) on 4 vCPUs (AMD EPYC), summing to 2.0 min.", "r²SCAN relaxation (9 atoms, 250 k-points, 5 steps): 31 s on 4 vCPUs (AMD EPYC).", "r²SCAN relaxation (9 atoms, 637 k-points, 3 steps): 23 s on 16 vCPUs (AMD EPYC).", "r²SCAN single point with band energies (9 atoms, 297 k-points, bands at 132 k-points): 16 s on 16 vCPUs (AMD EPYC).", "r²SCAN single point with density of states (9 atoms, 128 k-points, 1,024-point k-mesh for the density of states): 25 s on 4 vCPUs (AMD EPYC).", "r²SCAN+SOC single point with density of states (9 atoms, 128 k-points, 1,024-point k-mesh for the density of states): 31 s on 16 vCPUs (AMD EPYC).", "Together these used 31 vCPU-minutes."]}}